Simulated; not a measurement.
{"formula": "MgNiSi2O6", "space_group": "C2/c", "property": "lattice thermal conductivity", "of": {"temperature_K": 300}, "method": {"name": "the phonons' Boltzmann equation with three-phonon, four-phonon and isotope scattering but none by spins, and wave-like tunnelling between branches, on forces from r²SCAN+U", "program": "The DFT code, phono3py 4.13 and FourPhonon 1.3, with our own scripts for the force constants", "known_error": "In our test of r²SCAN near 300 K on 44 crystals that are bonded in three dimensions, it lay typically 13% above single crystals' measured values and 50% above polycrystals', and one in ten was off by a factor of 2. None of those was a metal or a magnet, or held hydrogen."}, "notes": ["The conductivity is a mean over directions, for the perfect lattice as it is at 0 K, whether or not that survives to this temperature.", "The force constants were fitted to the forces in 36 randomly displaced supercells, with Born charges found by perturbation theory with PBEsol+U, on the crystal as relaxed in that, with a U of 6.2 eV on Ni.", "The forces are those of the antiferromagnetic state that was calculated, at 0 K. Heat that the spins carry is left out, and so is their scattering of phonons. That scattering would lower the lattice's part, above all where the spins are disordered. In our test at 300 K, MnF₂, MnO and MnTe, and NiO and Fe₂O₃ with a U, came out at 0.7 to 1.4 times their measured conductivities, but Cr₂O₃ at 3.4 times.", "The strongest bonds set the cubic forces' share, which says little of a loosely held atom.", "The carriers' medians are weighted by the heat that each mode carries, and that of the free path needn't be the product of the other two. These medians follow whichever modes still carry the heat, so more scattering can raise them.", "The carriers' speed along a direction is only its part that way, and the figures that name no direction are of the mean.", "Branches are counted from the lowest at each wavevector.", "The phonons' mesh has 350 wavevectors, and a listed mode's share of the heat is that of all its equivalent wavevectors together. The modes nearest Γ also stand for the longer waves that the mesh misses, so their shares, and those of the lowest frequencies, depend on the mesh.", "Tunnelling between branches is in the conductivity, and is left out of the shares of the heat and of the medians.", "The crystal is taken as perfectly ordered, and any mixing of its elements on one kind of site, as in a solid solution, would usually lower the conductivity, and greatly if their masses differ widely.", "An element's sites are numbered in the order in which the structure lists them.", "The heat capacity and the diffusivity too are the vibrations' alone.", "Wavevectors q are in the reciprocal axes of the conventional cell.", "The remaining notes are on the crystal's structure and ground state.", "In our tests on oxides of divalent Mn or Ni, the gap in r²SCAN with a U was mostly too narrow, by up to 1.8 eV.", "r²SCAN+U can choose the wrong magnetic order, or give one to a crystal that really has none."], "caution": "The crystal's structure or ground state is in some doubt; see the notes after the results.", "structure": {"cell": {"a": 9.393, "b": 8.787, "c": 4.976, "beta": 102.12}, "sites": [["Mg", "4e", 0, 0.2687, 0.25], ["Ni", "4e", 0, 0.9057, 0.25], ["Si", "8f", 0.2007, 0.4097, 0.7891], ["O", "8f", 0.1227, 0.0919, 0.1412], ["O", "8f", 0.121, 0.2656, 0.6328], ["O", "8f", 0.1463, 0.4408, 1.0835]], "relaxed_in": "r²SCAN+U (U = 2.4 eV on Ni)", "starting_structure": "a calculated one from the Materials Project"}, "values": {"conductivity_W_per_m_K": 13, "conductivity_by_axis_W_per_m_K": {"a": 10, "b": 10, "c": 16}, "principal_conductivities_W_per_m_K": [9.2, 10, 19], "isotopically_pure_conductivity_W_per_m_K": 13, "conductivity_in_100_nm_grains_W_per_m_K": 7.8, "conductivity_by_axis_within_one_100_nm_grain_W_per_m_K": {"a": 6.4, "b": 5.7, "c": 11}, "frequency_below_which_heat_is_carried_in_100_nm_grains_cm-1": {"50%": 126, "90%": 326}, "percent_of_heat_by_the_lowest_three_branches_in_100_nm_grains": 62, "lattice_thermal_diffusivity_mm2_per_s": 4.7, "isochoric_heat_capacity_MJ_per_m3_K": 2.7, "heat_carriers": {"median_free_path_nm": 57, "median_speed_km_per_s": 4.5, "median_lifetime_ps": 9.8, "percent_of_heat_capacity_that_carries_half_the_heat": 0.73}, "heat_carriers_along_the_best_direction": {"median_speed_km_per_s": 3.9, "median_lifetime_ps": 9.3, "percent_of_heat_capacity_that_carries_half_the_heat": 0.46}, "heat_carriers_along_the_worst_direction": {"median_speed_km_per_s": 2.7, "median_lifetime_ps": 7.8, "percent_of_heat_capacity_that_carries_half_the_heat": 0.72}, "frequency_below_which_heat_is_carried_cm-1": {"50%": 94, "90%": 258}, "percent_of_heat_by_frequency_cm-1": {"0 to 50": 17, "50 to 100": 35, "100 to 150": 24, "150 to 200": 8, "200 to 250": 6, "250 to 300": 3, "300 to 350": 2, "350 to 400": 2, "over 400": 4}, "percent_of_heat_by_branch": {"1": 18, "2": 34, "3": 24, "4": 3, "5": 2, "6": 1, "7 to 60": 18}, "modes_that_carry_the_most_heat": [{"branch": 2, "at": "q = (0, 1/5, 0)", "equivalent_wavevectors": 2, "frequency_cm-1": 39, "speed_km_per_s": 5.1, "lifetime_ps": 120, "percent_of_heat": 5.1}, {"branch": 3, "at": "q = (1/5, 0, 0)", "equivalent_wavevectors": 2, "frequency_cm-1": 63, "speed_km_per_s": 8.5, "lifetime_ps": 43, "percent_of_heat": 4.6}, {"branch": 2, "at": "q = (0, 0, 1/7)", "equivalent_wavevectors": 2, "frequency_cm-1": 48, "speed_km_per_s": 4.9, "lifetime_ps": 71, "percent_of_heat": 3.6}, {"branch": 3, "at": "q = (0, 1/5, 1/7)", "equivalent_wavevectors": 4, "frequency_cm-1": 106, "speed_km_per_s": 8.2, "lifetime_ps": 14, "percent_of_heat": 3.1}, {"branch": 3, "at": "q = (0, 0, 1/7)", "equivalent_wavevectors": 2, "frequency_cm-1": 87, "speed_km_per_s": 8.7, "lifetime_ps": 17, "percent_of_heat": 2.6}, {"branch": 2, "at": "q = (1/5, 1/5, 0)", "equivalent_wavevectors": 4, "frequency_cm-1": 47, "speed_km_per_s": 4.5, "lifetime_ps": 44, "percent_of_heat": 2.5}, {"branch": 3, "at": "q = (0, 1/5, 0)", "equivalent_wavevectors": 2, "frequency_cm-1": 57, "speed_km_per_s": 7.3, "lifetime_ps": 26, "percent_of_heat": 2.2}, {"branch": 2, "at": "q = (0, 1/5, 1/7)", "equivalent_wavevectors": 4, "frequency_cm-1": 57, "speed_km_per_s": 4.6, "lifetime_ps": 31, "percent_of_heat": 2.1}], "heat_capacity_weighted_anharmonic_linewidth_percent_of_frequency": 0.98, "cubic_forces_at_classical_thermal_displacements_percent_of_harmonic": 13, "four_phonon_percent_of_heat_carrying_phonons_scattering": 5, "tunnelling_percent_of_conductivity": 4}, "ground_state": {"method": "r²SCAN+U", "program": "dft", "energy_above_hull_meV_per_atom": 14, "magnetic_order": "antiferromagnetic"}, "notes_on_the_results": {"notes": ["The direction of the lowest principal value lies 22° from a.", "The conductivity would be 5% higher without four-phonon scattering, and unchanged in the relaxation-time approximation.", "Our own correction for the longest sound waves, which phono3py's mesh samples poorly, gives 16% of the conductivity.", "The grains' walls are taken to scatter every phonon. The conductivity in grains includes 0.47 W/(m K) of tunnelling, which was calculated again with the walls' scattering added to the modes' widths. The values by axis within one grain include tunnelling.", "Tunnelling isn't calculated again for the mean values without four-phonon scattering and with one isotope of each element, but is held at 0.47 W/(m K).", "By the fitted force constants, the lowest optical mode at Γ is 160 cm⁻¹, with 40% of its kinetic energy on Ni, 26% on O, 22% on Si and 12% on Mg; and the lowest mode of the waves that double the cell, at q = (1/2, 1/2, 0), is 98 cm⁻¹, with 36% of its kinetic energy on O (15% on O1 and 14% on O3), 30% on Ni, 22% on Si and 11% on Mg. A mode can be low because its atoms are heavy, so these shares needn't show which atom is held most loosely.", "A separate calculation of its harmonic spectrum, by frozen waves, found no imaginary mode at its own wavevectors.", "The remaining notes are on the crystal's structure and ground state.", "The crystal's relaxation moved far from the starting structure."]}, "run_times": {"this_property": ["Drawing of randomly displaced supercells: 4 s on 4 vCPUs (Intel Xeon).", "r²SCAN+U single point, 2 runs (200 atoms, 4 k-points, spin-polarised): 75 to 94 s each on 16 vCPUs (Intel Xeon).", "r²SCAN+U single point, 2 runs (200 atoms, 4 k-points, spin-polarised): 5 s each on one H100 GPU.", "r²SCAN+U single point, 36 runs (spin-polarised): from 51 s (120 atoms, 3 k-points) to 7.7 min (160 atoms, 4 k-points) on 4 vCPUs, summing to 98 min.", "PBEsol+U single point, 2 runs (40 atoms, spin-polarised): 31 s (24 k-points) and 57 s (108 k-points) on 4 vCPUs.", "PBEsol+U relaxation (40 atoms, 24 k-points, spin-polarised, 6 steps): 60 s on 4 vCPUs (Intel Xeon Platinum 8488C).", "PBEsol+U single point with band energies, 2 runs (40 atoms, 108 k-points, spin-polarised): 51 s (bands at 20 k-points) and 92 s (bands at 67 k-points) on 4 vCPUs (AMD EPYC 9R45).", "PBEsol+U DFPT permittivity and Born charges with their ground state (40 atoms, 24 k-points, 48-point k-mesh for the field's response in a reduced basis, spin-polarised): 5.7 min on 16 vCPUs (Intel Xeon).", "phono3py and FourPhonon, phonon Boltzmann transport with three-phonon scattering and randomly sampled four-phonon processes, after a fit of force constants to given forces (20 atoms, 350 three-phonon q-points): 6.0 min on 16 vCPUs (AMD EPYC).", "Together these used 11 vCPU-hours and 9 s of an H100."]}}